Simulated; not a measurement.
{"formula": "Ag3ReBr7", "space_group": "Cm", "property": "Bader charges", "method": {"name": "r²SCAN+rVV10, with Bader's analysis of the density", "program": "our DFT code", "known_error": "In our tests on over 100 crystals, our DFT code's and VASP's mean charges of an element differed by 0.01 e in the median, and by about 0.3 e at most, in perchlorates, where our DFT code's match a calculation with all the electrons."}, "notes": ["Sites are numbered by element in the order of the structure's list, and are given only where an element's atoms differ by 0.05 e or more.", "A Bader charge is not an oxidation state: in a salt it's usually smaller, and in an alloy it also counts how the atoms share the space.", "Our own script averages the atoms' charges, and gives any maximum of the density on a bond between two like atoms of a non-metal or metalloid to those atoms.", "The values leave out spin–orbit coupling.", "The remaining notes are on the crystal's structure and ground state.", "A non-collinear magnetic order, of which none was calculated, may be lower.", "Without a U, the gap in r²SCAN+rVV10 of a compound with moments on an open d shell can be several times too narrow.", "With spin–orbit coupling a gap in r²SCAN+rVV10 is usually too narrow, so it needn't be nearer the real one than the gap without.", "The magnetic orders were compared without spin–orbit coupling, which is strong on Re, and can change which is lowest.", "r²SCAN+rVV10 can choose the wrong magnetic order, or give one to a crystal that really has none."], "caution": "The crystal's structure or ground state is in some doubt; see the notes after the results.", "values": {"mean_charges_e": {"Ag": 0.5, "Re": 1.46, "Br": -0.42}, "charges_of_unlike_sites_e": {"Br1": -0.41, "Br2": -0.47, "Br3": -0.4, "Br4": -0.42, "Br5": -0.43}, "mean_basin_volumes_Å3": {"Ag": 22.8, "Re": 15.1, "Br": 32.1}}, "structure": {"cell": {"a": 12.632, "b": 7.53, "c": 7.374, "beta": 117.53}, "sites": [["Ag", "2a", 0, 0, 0], ["Ag", "4b", 0.2424, 0.2001, 0.5349], ["Re", "2a", 0.6223, 0, 0.9697], ["Br", "2a", 0.5174, 0, 0.1764], ["Br", "2a", 0.7356, 0, 0.7502], ["Br", "2a", 1.0534, 0, 0.3848], ["Br", "4b", 0.26, 0.2587, 0.1731], ["Br", "4b", 0.4833, 0.2354, 0.7298]], "relaxed_in": "r²SCAN+rVV10", "starting_structure": "a calculated one from the Alexandria database"}, "ground_state": {"method": "r²SCAN+rVV10", "program": "our DFT code", "energy_above_hull_meV_per_atom": 55, "magnetic_order": "antiferromagnetic"}, "notes_on_the_results": {"notes": ["The remaining notes are on the crystal's structure and ground state.", "The crystal's relaxation moved far from the starting structure.", "The crystal's strongest bonds, judged by their lengths, formed layers before its relaxation, and now form a three-dimensional network."]}, "run_times": {"this_property": ["Our DFT code, r²SCAN+rVV10 single point with Bader charges (22 atoms, 108 k-points, spin-polarised): 5.7 min on 16 vCPUs (Intel Xeon)."]}}